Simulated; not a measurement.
{"property": "adsorption energy", "adsorbate": "N2H4", "adsorbate_name": "hydrazine", "adsorbate_formula": "H4N2", "surface": "bare monoclinic HfO₂(-111)", "series": ["Adsorption of N2H4 on bare oxides, changing the oxide", "Adsorption of N2H4 on monoclinic HfO₂(-111), changing how the surface is ended"], "definition": "The energy of the slab with one adsorbate, less those of the relaxed clean slab and the free adsorbate, so that a negative one means binding. It has no zero-point, thermal or spin–orbit term.", "method": "Plane-wave PAW DFT, with a dipole correction and Gaussian smearing of 0.01 eV, extrapolated to none. r²SCAN+rVV10 relaxed the slabs at a cutoff of 570 eV with the Γ point. rev-vdW-DF2, RPBE-D3, HSE06-D3 and ωB97M-V are self-consistent single points on those structures, at 510 eV (570 for ωB97M-V). D3 is the dftd3 library's, with zero damping for RPBE and Becke–Johnson damping for HSE06. The free adsorbate is in a box, at Γ. The DFT code's cutoffs are the middle of a smooth edge, and its single points have its search for lower electronic states. The slab's runs have no spin, and that with the adsorbate was tested for a magnetic state.", "slab": "The slab was cut from the bulk crystal, with 3 trilayers, of which the lowest is held. Its back is bare and relaxed. Its cell has 72 O and 36 Hf, and one adsorbate on one side, which is 0.76 per nm².", "search": "The learned potential PET-MAD with D3 proposed poses from 80 starts and 48 further moves. DFT took a few steps in 10 trials, and went on to relax 2. The search was for the whole molecule, and didn't look for its reactions, whose products may lie much lower. Starts were put in contact, so a barrier may lie between the gas and a structure here.", "known_errors": "Against 25 measured energies of small molecules on bare MgO, TiO₂ and ZnO, r²SCAN+rVV10 passed our check. It missed them by 0.12 eV on average (20% of their mean), always binding too strongly, and changes between like cases by 0.08 eV (23%). The other methods' errors in the energies were 9% in rev-vdW-DF2, 17% in RPBE-D3, 24% in HSE06-D3 and 19% in ωB97M-V. In 76 adsorptions of molecules on silicon and, less often, its oxide and nitride, mostly weak ones, the mean differences from our values corrected to CCSD(T) were 8% (0.05 eV) for r²SCAN+rVV10, 10% for rev-vdW-DF2, 12% for ωB97M-V, 15% for RPBE-D3 and 17% for HSE06-D3. In 70 random cases, two searches that were at least as thorough as this one differed by over 0.05 eV in five (by up to 1.2 eV, or about 50%), and in a sixth only one of them found a minimum with the molecule whole. So a lower structure is missed in a few per cent or more. In 25 cases, 1.3 to 2 times the area moved the energy by 0.02 eV on average (1%), and 0.19 at most. In 27 cases on nine crystalline faces, a slab half as thick again moved it by 0.01 eV on average (1%) and 0.08 at most, but on rutile TiO₂(110) the thickness moved it by up to 0.3 eV (12%).", "adsorption_energy_eV": {"r²SCAN+rVV10": -2.09, "rev-vdW-DF2": -1.88, "RPBE-D3": -1.71, "HSE06-D3": -1.97, "ωB97M-V": -2.09}, "agreement": "The 5 functionals agree on the sign. They span 0.38 eV, or 18% of r²SCAN+rVV10's value.", "log10_of_the_desorption_rate_per_s": {"about": "Only an estimate, which takes the binding energy for the barrier. Its prefactor of 1e15 per second is assumed, and could be off by two or three powers of ten. Each 0.1 eV of error in the energy is about another, and r²SCAN+rVV10 mostly binds too strongly, so the true rate is probably higher, and may lie outside the range. A reaction may come first.", "150 °C": {"r²SCAN+rVV10": -10, "range_over_the_functionals": [-10, -5]}, "300 °C": {"r²SCAN+rVV10": -3, "range_over_the_functionals": [-3, 0]}}, "in_r²SCAN+rVV10": {"geometry": {"about": "A bond here is a distance within 0.4 Å of the sum of two covalent radii, or 0.3 Å with H.", "binding": "2 of its N are each bonded to 1 Hf of the surface. It donates 1 hydrogen bond.", "bonds_to_the_surface": {"adsorbate N (which had bonds to 2 H and 1 N) to surface Hf (which had bonds to 6 O)": {"ang": [2.44, 2.48], "bond_index_ICOBI": [0.32, 0.31]}}, "hydrogen_bonds_ang": [{"adsorbate N–H···O": 1.88}], "height_of_its_lowest_N_over_the_outermost_O_ang": 0.91, "its_most_changed_bonds_free_and_adsorbed_ang": {"N–H": [[1.011, 1.041], [1.011, 1.019], [1.015, 1.018], [1.015, 1.018]], "N–N": [[1.434, 1.456]]}, "largest_move_in_the_slab_but_for_H_ang": {"O": 0.43}, "shortest_distance_to_its_periodic_images_ang": 9.37}, "parts_of_the_energy_eV": {"straining_the_slab": 0.51, "straining_the_adsorbate": 0.13, "joining_the_two_in_those_shapes": -2.73}, "rVV10's_term_within_the_whole_eV": -0.3, "bader_charges_e": {"net_on_the_adsorbate's_atoms": 0.09, "at_its_closest_bonds_before_and_after": {"adsorbate N (which had bonds to 2 H and 1 N)": [-0.69, -0.8], "surface Hf (which had bonds to 6 O)": [2.69, 2.7]}}, "dipole_of_the_free_adsorbate_debye": 1.91, "shift_of_the_vacuum_level_on_adsorption_eV": -0.97, "vibrations": {"about": "Harmonic and unscaled. The slab is fixed. Modes against the surface are rough, and those under 100 cm⁻¹ aren't listed.", "free_per_cm": [3555, 3549, 3451, 3439, 1686, 1671, 1332, 1302, 1119, 990, 799, 427], "adsorbed_per_cm": [3494, 3468, 3407, 3049, 1672, 1626, 1425, 1283, 1215, 1144, 954, 688, 535, 421, 280, 269, 161, 131], "change_of_zero_point_energy_on_adsorption_eV": 0.12}, "other_relaxed_structures": [{"binding": "1 of its N is bonded to 1 Hf of the surface. It donates 2 hydrogen bonds.", "closest_bonds": ["adsorbate N (which had bonds to 2 H and 1 N) to surface Hf (which had bonds to 6 O), 2.34 Å"], "energy_from_the_same_zero_eV": -1.6}], "structure": {"about": "In Å, from the slab's nearest atom, with z along the outward normal.", "cell_ang": [[11.87, 0.0, 0.0], [-4.945, 11.033, 0.0], [0.0, 0.0, 26.0]], "adsorbate": ["N -0.80 -2.63 0.93", "N 0.39 -3.46 0.93", "H -1.23 -2.66 1.85", "H -0.50 -1.65 0.75", "H 0.11 -4.39 1.23", "H 1.07 -3.11 1.60"], "nearest_atoms_of_the_slab": ["O 0.00 0.00 0.00", "O -0.11 -2.28 -1.54", "Hf -2.08 -2.89 -1.13", "Hf 1.05 -4.08 -1.39", "O -0.89 -4.66 -1.08", "O -2.69 -0.80 -0.51", "Hf 1.15 -0.67 -1.50", "O -0.60 -7.13 0.03", "O 2.96 -4.53 -0.52", "Hf -1.47 1.04 -0.91", "O -3.28 -4.46 -0.40", "Hf -2.14 -6.31 -0.91", "O 2.98 -0.76 -0.43", "O 2.32 -2.55 -2.12", "O 1.49 -6.09 -1.91", "O -0.49 0.40 -2.50"]}}, "orbital_levels_from_the_vacuum_eV": {"about": "A thin slab's edges differ from a thick crystal's, and may be those of either face. An empty level within 1.2 eV of the vacuum is left out.", "r²SCAN+rVV10": {"clean_slab_over_the_whole_zone": {"highest_filled": -6.84, "lowest_empty": -2.36}, "free_adsorbate": {"highest_filled": -6.03}, "clean_slab_on_the_mesh": {"highest_filled": -6.86, "lowest_empty": -2.3}, "with_the_adsorbate_on_the_mesh": {"highest_filled": -5.9, "lowest_empty": -1.4, "shares_of_those_on_the_adsorbate": [0.0, 0.04]}}, "HSE06": {"clean_slab_over_the_whole_zone": {"highest_filled": -7.52, "lowest_empty": -1.91}, "free_adsorbate": {"highest_filled": -6.9}, "with_the_adsorbate_on_the_mesh": {"highest_filled": -6.57, "shares_of_those_on_the_adsorbate": [0.0]}}}, "runs_below": "They are those on the slab with its adsorbate, and any that ran out of memory. The references' had like inputs, and are left out with their warnings. The first steps were stopped after six on purpose, which the DFT code can call a failure.", "run_times": ["search for poses with the learned potential PET-MAD-S 1.6.0 and D3 (114 atoms): 1,027 s on 16 vCPUs (AMD EPYC).", "r²SCAN+rVV10 first steps from several poses in the DFT code, 3 runs (114 atoms): 287 to 894 s each on 8 vCPUs (AMD EPYC, Intel Xeon).", "r²SCAN+rVV10 relaxation, 2 runs (114 atoms): 89 to 150 s each on 8 vCPUs (AMD EPYC).", "r²SCAN+rVV10 forces at displaced structures, for vibrations, in the DFT code (114 atoms): 2,013 s on 8 vCPUs (AMD EPYC).", "r²SCAN+rVV10 single point, 2 runs (114 atoms): 255 to 423 s each on 8 vCPUs (AMD EPYC).", "rev-vdW-DF2 and RPBE single points (114 atoms): 59 s on 8 vCPUs (AMD EPYC).", "HSE06 single point (114 atoms): 15 s on one H200.", "ωB97M-V single point (114 atoms): 27 s on one H200."]}